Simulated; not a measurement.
{"formula": "Ag6ZnSb", "space_group": "P-1", "property": "orbital make-up of the electronic states", "method": {"name": "r²SCAN, with Löwdin's projections of the states", "program": "our DFT code", "known_error": "In our tests on 61 crystals, our DFT code and VASP agreed within 0.05 eV on a centre and 1 point on a share nine times in ten, but another choice of orbitals often changes a share by 10 to 60% of itself, and typically moves a centre by 0.1 eV, or by 0.3 for an early metal's d and 0.7 for a metal's p."}, "notes": ["Our DFT code projects the states on free atoms' orbitals, made orthogonal by Löwdin's method, and our own script averages over energy, so counts and shares are approximate.", "A shell's centre is the mean energy of the middle 80% of its filled states, over all its element's atoms, and its marks are the means around their 10% and 90% points. Its count includes its share of the bonds, so a formally empty shell has one too.", "In our tests against measurement (in arXiv:1505.05245 and arXiv:2007.11150), r²SCAN put the d states of Zn and Cd 1.6 to 3.2 eV too high.", "Energies are from the Fermi level, and states are counted down to −12 eV, or −17 for Zn 3d, Sb 5s and Sb 5p. A shell may have gaps between its marks, so its centre is a mean and needn't be a level. Weight in a distant band can pull a mark far out, and the centre too.", "Densities of states are of both spins, and are converged to about 5%, except beside narrow peaks and in dips. Those at the Fermi level are averaged over about 0.1 eV, so beside a steep edge they take in its tail.", "These states are calculated without spin–orbit coupling, which would split Sb 5p."], "caution": "Some of these results are doubtful; see the notes after them.", "values": {"filled_shells": {"Ag 4d": {"electrons_per_atom": 9.9, "centre_eV": -4.92, "lower_mark_eV": -6.2, "upper_mark_eV": -3.7}, "Zn 3d": {"electrons_per_atom": 10.0, "centre_eV": -7.54, "lower_mark_eV": -7.7, "upper_mark_eV": -6.8}, "Sb 5s": {"electrons_per_atom": 1.8, "centre_eV": -9.46, "lower_mark_eV": -10.7, "upper_mark_eV": -2.6}, "Sb 5p": {"electrons_per_atom": 3.9, "centre_eV": -3.35, "lower_mark_eV": -6.4, "upper_mark_eV": -0.6}}, "states_at_the_fermi_level_per_eV_per_atom": 0.25, "mean_states_per_eV_per_atom_in_ranges_from_the_fermi_level": {"−1.5 to 0 eV": 0.3, "−0.3 to 0 eV": 0.29, "0 to 0.3 eV": 0.25, "0 to 1.5 eV": 0.25}, "shares_at_the_fermi_level_percent": {"Sb 5p": 25, "Ag 4d": 11, "Sb 5s": 2, "the rest": 61}, "states_at_the_fermi_level_per_eV_per_atom_of_its_element": {"Ag 4d": 0.036, "Zn 3d": 0.003, "Sb 5s": 0.045, "Sb 5p": 0.52}}, "structure": {"cell": {"a": 4.959, "b": 5.391, "c": 5.685, "alpha": 92.65, "beta": 95.12, "gamma": 96.13}, "sites": [["Ag", "2i", 0.0219, 0.4267, 0.7596], ["Ag", "2i", 0.2467, 0.946, 0.6007], ["Ag", "2i", 0.4651, 0.7483, 0.0282], ["Zn", "1a", 0, 0, 0], ["Sb", "1h", 0.5, 0.5, 0.5]], "relaxed_in": "r²SCAN", "starting_structure": "a calculated one from the Alexandria database"}, "ground_state": {"method": "r²SCAN", "program": "our DFT code", "energy_above_hull_meV_per_atom": 105, "magnetic_order": "none"}, "notes_on_the_results": {"notes": ["Within 1.5 eV of the Fermi level the density of states, per eV and atom and averaged over about 0.1 eV, is highest (0.32) at the lower end of that range. Within 1.5 eV of the Fermi level it is lowest (0.22) at +1.30 eV.", "The rest of the states lies in shells that aren't named, such as most elements' outer s, or in no orbital, as between the atoms. At the Fermi level it is so large that the named shells are a poor description. Most metals' empty p shells aren't projected on, so their neighbours' counts and shares take in part of that weight."]}, "run_times": {"this_property": ["Our DFT code, r²SCAN single point with density of states (8 atoms, 7×7×7 k-mesh, 2,016-point k-mesh for the density of states): 99 s on 16 vCPUs (Intel Xeon)."]}}